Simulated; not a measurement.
{"formula": "Ca3Pd2Au", "space_group": "Cmmm", "property": "orbital make-up of the electronic states", "method": {"name": "r²SCAN, with Löwdin's projections of the states", "program": "our DFT code", "known_error": "In our tests on 61 crystals, our DFT code and VASP agreed within 0.05 eV on a centre and 1 point on a share nine times in ten, but another choice of orbitals often changes a share by 10 to 60% of itself, and typically moves a centre by 0.1 eV, or by 0.3 for an early metal's d and 0.7 for a metal's p."}, "notes": ["Our DFT code projects the states on free atoms' orbitals, made orthogonal by Löwdin's method, and our own script averages over energy, so counts and shares are approximate.", "A shell's centre is the mean energy of the middle 80% of its filled states, over all its element's atoms, and its marks are the means around their 10% and 90% points. Its count includes its share of the bonds, so a formally empty shell has one too.", "Energies are from the Fermi level, and states are counted down to −12 eV. A shell may have gaps between its marks, so its centre is a mean and needn't be a level. Weight in a distant band can pull a mark far out, and the centre too.", "Densities of states are of both spins, and are converged to about 5%, except beside narrow peaks and in dips. Those at the Fermi level are averaged over about 0.1 eV, so beside a steep edge they take in its tail.", "The empty d shell of Ca is projected on for the shares, and not for the counts.", "The d shell of Ca is wide enough to take in part of the neighbours' states, so its weight at the Fermi level can be too high.", "These states are calculated without spin–orbit coupling, which would split Au 5d."], "caution": "Some of these results are doubtful; see the notes after them.", "structure": {"cell": {"a": 5.014, "b": 14.973, "c": 3.55}, "sites": [["Ca", "2a", 0, 0, 0], ["Ca", "4i", 0, 0.3299, 0], ["Pd", "4j", 0, 0.1666, 0.5], ["Au", "2c", 0.5, 0, 0.5]], "relaxed_in": "r²SCAN", "starting_structure": "a calculated one from the Alexandria database"}, "values": {"filled_shells": {"Pd 4d": {"electrons_per_atom": 9.7, "centre_eV": -2.75, "lower_mark_eV": -3.3, "upper_mark_eV": -2.1}, "Au 5d": {"electrons_per_atom": 9.8, "centre_eV": -4.86, "lower_mark_eV": -5.1, "upper_mark_eV": -4.2}}, "states_at_the_fermi_level_per_eV_per_atom": 0.28, "mean_states_per_eV_per_atom_in_ranges_from_the_fermi_level": {"−1.5 to 0 eV": 0.32, "−0.3 to 0 eV": 0.27, "0 to 0.3 eV": 0.4, "0 to 1.5 eV": 0.53}, "shares_at_the_fermi_level_percent": {"Ca 3d": 42, "Pd 4d": 8, "Au 5d": 2, "the rest": 49}, "states_at_the_fermi_level_per_eV_per_atom_of_its_element": {"Ca 3d": 0.23, "Pd 4d": 0.067, "Au 5d": 0.031}}, "ground_state": {"method": "r²SCAN", "program": "our DFT code", "energy_above_hull_meV_per_atom": 23, "magnetic_order": "none"}, "notes_on_the_results": {"notes": ["Within 1.5 eV of the Fermi level the density of states, per eV and atom and averaged over about 0.1 eV, is highest (0.62) at +0.85 eV. Within 1.5 eV of the Fermi level it is lowest (0.25) at −0.10 eV.", "The rest of the states lies in shells that aren't named, such as most elements' outer s, or in no orbital, as between the atoms. At the Fermi level it is so large that the named shells are a poor description. Most metals' empty p shells aren't projected on, so their neighbours' counts and shares take in part of that weight."]}, "run_times": {"this_property": ["Our DFT code, r²SCAN single point with density of states, 2 runs (6 atoms, 640 k-points, 3,724-point k-mesh for the density of states): 20 to 26 s each on 16 vCPUs (AMD EPYC).", "Of these, the runs added for the analysis of the shells (methods run: r²SCAN) used 5.3 vCPU-minutes.", "Of these, the runs added for the analysis of the Fermi level (methods run: r²SCAN) used 6.9 vCPU-minutes.", "A calculation may also rest on runs that weren't added for it."]}}